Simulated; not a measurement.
{"formula": "LaIr6Si4", "space_group": "P-6m2", "property": "optical response and colour of a metal", "method": {"name": "r²SCAN", "program": "dft", "known_error": "In our tests on 21 metals, its reflectance near 633 nm missed the measured one by 4 percentage points in the median, but by 19 to 28 in copper, TiN and AuAl₂, and in an earlier test by 38 in VN."}, "notes": ["The spectrum is that of independent particles, without local fields or spin–orbit coupling. The free electrons' damping isn't calculated, but taken as 0.1 eV. The transitions between bands are smeared by 0.1 eV, and their lifetimes, which would smooth peaks and dips, are left out.", "A reflectance is a flat surface's at normal incidence, and the colour is that of its mirror reflection in daylight. They and ε are means over polarisations. The film is free-standing and has that mean ε, and the sunlight is AM1.5G. The sphere is far smaller than the wavelength, and a value for a range is a mean over photon energy. The dip is the lowest clear local minimum from 390 to 750 nm, and its place is only rough.", "r²SCAN misplaces the f levels of La, so the transitions from or to them are unreliable.", "The lowest plasmon is taken as the first energy at which ε₁ rises through zero with an ε₂ under 2, or under 5 if that zero is sharp."], "values": {"unscreened_plasma_energy_of_free_electrons_eV": 2.7, "least_unscreened_plasma_energy_over_polarisations_eV": 2.39, "polarisation_of_plasmon_and_onset": "along c", "lowest_plasmon_eV": null, "interband_onset_eV": null, "reflectance_percent": {"450 nm": 47, "550 nm": 51, "633 nm": 47, "650 nm": 47}, "permittivity_at_633_nm": {"ε1": 13, "ε2": 18}, "dip_in_reflectance": {"wavelength_nm": 740, "reflectance_percent": 45}, "interband_ε2": {"0.5 eV": 36, "0.75 eV": 28, "1 eV": 22, "1.25 eV": 22, "1.5 eV": 20, "2 eV": 18, "3 eV": 18, "5 eV": 11}, "colour_CIELAB": {"L*": 76, "a*": -2, "b*": 2, "C*": 3}, "sunlight_absorbed_by_an_opaque_piece_percent": 50, "daylight_through_a_10_nm_film_percent": 21, "width_of_hyperbolic_range_eV": 0.0, "absorption_of_a_small_sphere_in_water_um2_per_um3": {"400 to 700 nm": 10, "700 to 1350 nm": 4.8}, "mean_interband_ε2_from_800_to_2500_nm": 25}, "structure": {"cell": {"a": 7.019, "c": 3.868}, "sites": [["La", "1a", 0, 0, 0], ["Ir", "3j", 0.5325, 0.4675, 0], ["Ir", "3k", 0.2001, 0.7999, 0.5], ["Si", "1c", "1/3", "2/3", 0], ["Si", "3k", 0.8001, 0.1999, 0.5]], "relaxed_in": "r²SCAN", "starting_structure": "a calculated one from the Alexandria database"}, "ground_state": {"method": "r²SCAN", "program": "dft", "energy_above_hull_meV_per_atom": 0, "magnetic_order": "none"}, "notes_on_the_results": {"notes": ["The free electrons' plasma energy is 2.70 eV (2.4 across c and 3.2 along c). The plasmon is given for light polarised along c, where the crystal conducts best. That polarisation's ε₁ first rises through zero at 0.91 eV, but with an ε₂ of 12 that is too damped to count as a plasmon. That polarisation has no plasmon up to 24 eV.", "Up to 8 eV, the mean ε₂ of the transitions between bands has a local peak of 22 at 2.2 eV. For light polarised along c, the ε₂ of the transitions between bands is already over 1 at 0.3 eV, the lowest energy that is looked at, so no onset is given.", "The absorption of a small sphere of it in water has no strong, clear peak between 0.5 and 5 eV, but rises to 37 μm² per μm³ by 5 eV. The sphere's plasmon needs ε₁ near −3.5 and a small ε₂.", "From 5.59 eV to 6.44 eV, ε₁ is negative for one polarisation and positive for another, and that is the widest of several such stretches. But to count as hyperbolic it has to be larger in size than ε₂ in both, and no such range is 0.05 eV wide. Within that stretch it comes nearest at 6.08 eV, where ε is 2.3 + 9.8i across c and −2.2 + 9.3i along c."]}, "run_times": {"this_property": ["r²SCAN single point with independent-particle optics (11 atoms, 396 k-points, 158 bands, k·p interpolation between the k-points): 1.8 min on 4 vCPUs (AMD EPYC)."]}}